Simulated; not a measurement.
{"formula": "Ni3Ge", "space_group": "I4/mmm", "property": "surface energy and work function", "of": {"face": "(1 0 1)", "terminations": ["Ge, with Ni at 0.80 Å beneath it as cut", "Ni, with Ni at 0.80 Å and Ni at 1.59 Å beneath it as cut"]}, "method": {"name": "r²SCAN on a slab", "program": "dft", "known_error": "In our r²SCAN tests, work functions were 0.2 eV too low on average and up to 0.7 (37 faces of 16 crystals), and five elements' mean surface energies within 21% of measurement; compounds' are untested."}, "notes": ["The slab has no spin, so any moment that Ni would take up at the face is left out.", "The surface stress is rough: in our test on one face of a metal, it went from 0.8 to 1.9 N/m with the mesh and the thickness.", "The cut breaks 43.3 Ni–Ge (2.48 to 2.55 Å) and 28.9 Ni–Ni (2.48 to 2.55 Å) bonds per nm², for the two new faces together.", "The slab's two sides differ, so its energy and stress are their means, and any pair of numbers is in the order of the terminations.", "The slab is bare and stoichiometric. A learned potential (PET-OMat) chose its cut and starting positions, from which r²SCAN relaxed it, with its middle held. A reconstruction may have been missed, and no other thickness was tried."], "structure": {"cell": {"a": 3.609, "c": 6.781}, "sites": [["Ni", "2a", 0, 0, 0], ["Ni", "4d", 0, 0.5, 0.25], ["Ge", "2b", 0, 0, 0.5]], "relaxed_in": "r²SCAN", "starting_structure": "a calculated one from the Open Quantum Materials Database", "slab": {"atoms": 20, "thickness_A": 15.9, "surface_cell": {"a": 3.61, "b": 4.24, "gamma": 115.2}}}, "values": {"mean_surface_energy_J_per_m2": 2.21, "work_function_eV": [4.79, 4.68], "mean_tensile_surface_stress_averaged_over_directions_N_per_m": 1.8, "outer_atoms_move_out_from_slab_middle_A": [{"Ge": -0.12}, {"Ni": -0.24}]}, "ground_state": {"method": "r²SCAN", "program": "dft", "energy_above_hull_meV_per_atom": 44, "magnetic_order": "none"}, "notes_on_the_results": {"notes": ["Another cut of this face gives 2.1 J/m².", "Another cut of this face gives 2.14 J/m².", "The remaining notes are on the crystal's structure and ground state.", "The crystal lies 44 meV per atom above another structure of this formula, one from the Materials Project in space group Pm-3m."]}, "run_times": {"this_property": ["The learned potential PET-OMat, first guess at the structure, which DFT may not use (4 atoms): 7 s on 4 vCPUs (AMD EPYC).", "The learned potential PET-OMat, screening and relaxations of candidate slabs, 3 runs (at most 112 atoms): from 42 s (1 face) to 2.3 min (13 faces) on 16 vCPUs (AMD EPYC), summing to 3.7 min.", "r²SCAN relaxation in a fixed cell, 5 runs (cell with vacuum): from 42 s (20 atoms, 100 k-points, 4 steps) to 2.9 min (40 atoms, 54 k-points, 5 steps) on 16 vCPUs (Intel Xeon), summing to 6.8 min.", "r²SCAN single point, 6 runs: from 35 s (20 atoms, 225 k-points, cell with vacuum) to 3.2 min (40 atoms, 117 k-points, cell with vacuum) on 16 vCPUs (Intel Xeon), summing to 8.8 min.", "r²SCAN single point, 3 runs (4 atoms): from 32 s (4,500 k-points) to 55 s (4,576 k-points) on 4 vCPUs (Intel Xeon), summing to 2.0 min.", "Together these used 5.3 vCPU-hours.", "These runs were for 5 cuts of its faces together."]}}